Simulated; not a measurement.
{"formula": "Hf", "space_group": "P6/mmm", "property": "dilute substitutional solute", "of": {"solute": "Ba"}, "method": {"name": "r²SCAN supercell, relaxed in a fixed cell and corrected for its strain", "program": "dft", "known_error": "In pure non-magnetic metals, plain r²SCAN missed 22 measured heats of solution by 0.13 eV on average and up to 0.5, 32 changes of volume by 0.6 Å³ and up to 3.8, with transition metals' the worst, and 18 bindings with a vacancy by 0.07 eV and up to 0.2, and all three heats at saturation were 0.3 to 0.7 eV too high."}, "notes": ["One atom of Ba took the place of one of Hf in a supercell of 48 atoms that repeats every 9.9 Å, and the atoms were relaxed in the fixed cell. Each of two unlike sites was calculated.", "An element's sites are numbered in the order in which the structure lists them.", "The values leave out spin–orbit coupling."], "values": {"replaces": "Hf", "site": ["Hf", "2d", "1/3", "2/3", 0.5], "heat_of_solution_from_its_element_eV": 2.98, "the_same_with_the_replaced_atom_put_in_its_reference_form_eV": 2.95, "heat_of_solution_at_saturation_eV": null, "change_of_volume_Å3_per_solute_atom": 11.1}, "structure": {"cell": {"a": 4.974, "c": 3.089}, "sites": [["Hf", "1a", 0, 0, 0], ["Hf", "2d", "1/3", "2/3", 0.5]], "relaxed_in": "r²SCAN", "starting_structure": "a calculated one from the Open Quantum Materials Database"}, "ground_state": {"method": "r²SCAN", "program": "dft", "energy_above_hull_meV_per_atom": 34, "magnetic_order": "none"}, "notes_on_the_results": {"notes": ["Its heat of solution on Hf2 is 2.98 eV, counted from bcc Ba (space group Im-3m). The heat would be 3.76 eV on Hf1. None of the compounds of Ba that were calculated would form first, so the heat at saturation is the same. The higher the heat at saturation, the less dissolves. The host lies 34 meV per atom above the reference form of its element. The replaced atom is counted as joining the host itself, but the solute's chemical potential at saturation is the one beside that form, so where a compound sets it, that heat is lower than it would be beside the host. The heat at saturation isn't settled for this form of the host, and is only for information.", "With the Ba on Hf2, relaxing moves the nearest atoms: 11 Hf by 0.07 Å outwards on average. The Ba stays on the site, and as nearest neighbours has 11 Hf at 2.92 to 3.35 Å. By the cell's stress and the host's bulk modulus, each atom of Ba would swell the crystal by 11.1 Å³, or 50% of a mean atom's volume. For the fixed cell's strain, 0.03 eV has been taken off its energy there. This state has no moments, and no run started with one on the solute.", "On Hf1 the Ba would change the volume by +13.5 Å³, and has 14 Hf at 3.13 to 3.34 Å.", "No site between the atoms was calculated. Each cell was relaxed again after the Ba had been pushed 0.3 Å off its place, so that no symmetry could hold it. That gained no more than 0.02 eV. A lower form may still have been missed. Zero-point motion and the entropy of vibrations are left out.", "The remaining notes are on the crystal's structure and ground state.", "Another structure of this formula, a measured one (COD 1539076) in space group P6_3/mmc, lies 34 meV per atom below the crystal."]}, "run_times": {"this_property": ["Choice of a supercell: 5 s on 16 vCPUs (AMD EPYC).", "r²SCAN single point (3 atoms, 2,880 k-points): 15 s on 4 vCPUs (AMD EPYC).", "r²SCAN single point, 2 runs (3 atoms, 2,880 k-points): 10 s each on 4 vCPUs (AMD EPYC).", "r²SCAN single point, 2 runs (48 atoms, 180 k-points): 2.5 to 4.3 min each on 16 vCPUs (AMD EPYC).", "r²SCAN relaxation in a fixed cell, 6 runs (48 atoms, 3×3×3 k-mesh): from 30 s (4 steps) to 3.9 min (6 steps) on 16 vCPUs (AMD EPYC), summing to 11 min.", "Together these used 4.8 vCPU-hours.", "Its runs, timed or not, include those on the perfect crystal, but not any shared ones behind its elements' energies and its competing phases."]}}